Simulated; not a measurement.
{"step": "MoOCl3* + Si* → MoOCl2* + SiCl*", "covered_by": "Si*, 12 in the cell, or 10.7 a nm²", "face": "Mo(110)", "about": "Part of a network of reactions for the thermal atomic layer deposition of Mo on itself. The slab was cut from the crystal at rev-vdW-DF2's lattice (a = 3.149 Å), and is 6.7 Å thick, with its lowest 50% of atoms held. In rev-vdW-DF2's tests of this slab with Cl, CO and an adatom, a finer k-mesh than the energies' moved an energy of adsorption by up to 0.03 eV (1.5%), a wider cell (where the site was the same) by 0.02 eV (0.8%), and more held layers by 0.02 eV (0.9%), where the percentages are of those energies' mean size. ", "method": "Plane-wave PAW DFT in our DFT code. rev-vdW-DF2 made the structures and vibrations, from starts that learned potentials proposed, and r²SCAN+rVV10, optB88-vdW and RPBE are single points on those structures. optB88-vdW is close kin to rev-vdW-DF2, so their agreement shows little. RPBE has no dispersion, so it binds large fragments too weakly, to the slab and to each other. A star marks what is adsorbed. Energies are electronic, with no zero-point energy unless they say so. PET-MAD ran with D3 dispersion. The slab is Mo64, with its lowest 32 atoms held, in a cell of 1.12 nm² by 25 Å, with a dipole correction. Its k-mesh is 2×2 shifted for structures and 3×3 for energies, which are extrapolated from a Gaussian smearing of 0.2 eV. Each energy had a search for lower electronic states. rev-vdW-DF2's also tested for a magnet, and the other methods have spin only where it found one. In a bond or a structure the slab's atoms are marked (s) and the layer's (l), and z is from the slab's highest atom under the layer alone. Atoms count as bonded within 1.22 times the sum of their covalent radii plus 0.1 Å, and hollows of different stacking aren't told apart. Wavenumbers are with the slab held still, so by the reduced mass the stretch of a bond to one of its atoms is too low, by up to about half where that atom is much the lighter. The layer is held still too, so the stretch of a heavy atom's bond to one of its light atoms can be several times too low. The layer serves as the surface. Its atoms stay near their places in the lowest arrangement found in which all touch the slab, and none of the slab's moves by over about 1.8 Å. Each energy is taken against that layer alone. Whatever the equation names is added to the whole layer. Whether such a layer would form, or last at a process's temperature, isn't tested here. Each reactant and product is at its lowest found, in a cell of its own with the whole layer.", "the_layer_alone_in_rev-vdW-DF2": {"copies_by_their_bonds": {"Si to 4 Mo": 8, "Si to 3 Mo": 4}, "contacts_of_bonding_length_between_copies": {"Si–Si": 12}}, "search": "The learned potential PET-MAD began 18 scans and 40 guesses with the bonds half made, and refined the lowest. DFT tried 2 of its lowest paths, and a lower one may exist. Moves between sites are taken to be faster than the step.", "known_errors": ["Against 15 barriers of small molecules on Ru, Rh, Ir and NiAl, derived from measurements (three are those of functionals that match molecular beams, one of them RPBE), the mean absolute error was 0.41 eV (46% of the mean size) in rev-vdW-DF2, 0.50 (55%) in r²SCAN+rVV10, 0.35 (39%) in optB88-vdW and 0.16 (18%) in RPBE. On average rev-vdW-DF2 put the 7 from the gas 0.56 eV (77%) too low, the 5 splittings on the surface 0.29 eV (31%) too low and the 3 recombinations 0.28 eV (22%) too high. In rev-vdW-DF2, 29 differences between them of over 0.2 eV (0.87 on average) were 58% off, and 86% had the right sign. So rev-vdW-DF2 missed our pass mark (0.2 eV and 25%, with differences under 50% off and 85% right in sign). RPBE met it. Trends between faces are barely tested. No measured case had a halogen, a precursor or a large ligand, or was on Mo or a silicide.", "In all 26 whole reactions that were checked against tabulated enthalpies (of metal halides, carbonyls and RuO₄), all four methods put the way from the gaseous precursor to the film too far uphill, by a mean 1.6 to 1.9 eV a molecule (47% to 57% of the mean size). Their spread doesn't show this error, and how it's shared among the steps is unknown.", "That check is of clean faces. Among spectators only two values were checked, water's binding among O on Ru and CO's barrier to burning among O on Rh (with 0.44 of a layer, against the measured 0.5), and the mean absolute error was 0.18 eV (20% of the mean size) in rev-vdW-DF2, 0.33 (37%) in r²SCAN+rVV10, 0.18 (21%) in optB88-vdW and 0.27 (30%) in RPBE. These are too few for a pass.", "A lower arrangement may exist. A fragment that is no step's reactant has seldom had such a start.", "Of 161 random states and tops on covered faces, a search twice as long from another seed found one lower by over 0.1 eV for 29 (18%), by 1.12 eV at most, and only a higher one for 25. It found one for 1 of the 2 that had none.", "In 14 random cases with no spin in the narrower cells, VASP's r²SCAN+rVV10 gave the saddles' heights over their two ends within 0.008 eV of this program's on average (1.0% of their mean size), and 0.04 eV at worst."], "outcome": "The top is a saddle that was converged on DFT's forces, with a negative curvature along its mode. DFT relaxations from its two sides gave the structures before and after it. Those could stop at 0.05 eV/Å, so either may be a shelf and no true minimum.", "top_above_the_reactants_eV": {"covered": {"rev-vdW-DF2": 0.33, "r²SCAN+rVV10": 0.44, "optB88-vdW": 0.25, "RPBE": 0.0, "range": "0.44 eV, 173% of their mean size (0.19 eV without RPBE)"}, "clean": {"rev-vdW-DF2": 1.26, "r²SCAN+rVV10": 1.36, "optB88-vdW": 1.24, "RPBE": 1.07}}, "rise_of_the_top_from_the_clean_face_eV": {"rev-vdW-DF2": 2.42, "r²SCAN+rVV10": 2.54, "optB88-vdW": 2.4, "RPBE": 1.85, "range": "0.69 eV, 30% of their mean size (0.14 eV without RPBE)", "signs": "agree"}, "rates": {"about": "By transition-state theory, at kT/h over the highest in free energy of the top and the two sides, with no tunnelling, diffusion or count of equivalent paths. Where two fragments meet, a constant is per site, and is to be multiplied by both coverages. The adsorbate's atoms vibrate harmonically on a rigid slab, with imaginary modes and those under 50 cm⁻¹ raised to that, which understates the entropy of what is loosely bound. They leave out the layer's own vibrations and the entropy of its arrangements. The products apart have no energy here, so no rise to them is counted.", "°C": [200, 300, 400], "forward": {"rev-vdW-DF2_zero_point_change_to_the_top_eV": 0.0, "rev-vdW-DF2_prefactor_over_the_top_at_300_°C_per_s": "4.2e+12", "log10_rate_constant_per_s": {"rev-vdW-DF2": [9.1, 9.7, 10.1], "r²SCAN+rVV10": [7.9, 8.7, 9.3], "optB88-vdW": [9.9, 10.3, 10.7], "RPBE": [12.6, 12.6, 12.6], "range": [4.7, 3.9, 3.3], "range_without_RPBE": [2.0, 1.6, 1.4]}}}, "in_rev-vdW-DF2": {"apart": {"MoOCl3*": "Mo to 3 Mo and 3 Si; Cl to 1 Si (×2); O to 2 Mo and 1 Si", "Si*": "Si to 3 Mo and 2 Si"}, "along_the_path": {"before": {"eV_against_the_top_on_the_structures_mesh": -0.26, "parting_Mo1–Cl2_Å": 2.55, "forming_Cl2–Si6_Å": 3.59, "bonded": "Mo to 3 Si; Cl to 1 Si; O to 1 Si; Si to 3 Mo and 2 Si"}, "top": {"eV_against_the_top_on_the_structures_mesh": 0.0, "parting_Mo1–Cl2_Å": 2.49, "forming_Cl2–Si6_Å": 2.75, "bonded": "Mo to 2 Si; O to 1 Si; Si to 3 Mo and 2 Si"}, "after": {"eV_against_the_top_on_the_structures_mesh": -0.72, "parting_Mo1–Cl2_Å": 4.01, "forming_Cl2–Si6_Å": 2.09, "bonded": "Mo to 2 Si; O to 1 Si; Si to 3 Mo and 2 Si"}}, "at_the_top": {"bonds_to_the_slab_Å": {"Mo1–Si(l)": [2.47, 2.54], "O5–Si(l)": [1.64], "Si6–Si(l)": [2.42, 2.44], "Si6–Mo(s)": [2.59, 2.71, 2.71]}, "own_bonds_Å": {"Mo1–Cl2": 2.49, "Mo1–Cl3": 2.33, "Mo1–Cl4": 2.3, "Mo1–O5": 1.92}, "bader_charge_e": -1.29, "bader_charges_e": {"Mo1": 1.44, "Cl2": -0.51, "Cl3": -0.48, "Cl4": -0.46, "O5": -1.32, "Si6": 0.05}, "work_function_eV": {"the_layer_alone": 5.19, "with_it": 5.57}, "wavenumbers_cm-1": "43i 37 71 84 97 102 144 145 187 206 215 232 261 274 333 353 412 679", "structure_Å": "Mo1 0.00 0.00 3.87; Cl2 0.34 -2.43 4.33; Cl3 -0.90 2.03 4.56; Cl4 1.88 0.28 5.17; O5 -1.75 -0.68 3.48; Si6 0.39 -3.93 2.04; Si(l) 1.17 -0.89 1.89; Si(l) 0.54 1.49 1.89; Si(l) -2.54 -1.12 2.10; Mo(s) -1.19 -4.91 0.07; Mo(s) 1.57 -4.96 -0.18; Mo(s) 0.63 -2.41 -0.03; Si(l) 2.79 -3.67 1.87; Si(l) 0.64 -6.36 1.91"}}, "notes": ["The equation's Si* is a further atom on the whole layer, which is often bound more weakly than the layer's own, and its coverage isn't the layer's. Handing the same piece to the layer's own atoms is another step, the plain splitting."], "doubts": ["Some of these results are doubtful; see the notes after them."], "notes_on_the_results": {"doubts": ["MoOCl3* moves an atom of the slab or the layer by 0.96 Å, so it doesn't simply lie on the face as that was cut.", "In rev-vdW-DF2 1 of 5 starts of MoOCl3* on the clean face didn't stay as they were. The lowest of those became MoOCl2* + Cl*, 0.23 eV below the given state, which may be short-lived.", "On PET-MAD 60 of 64 starts of MoOCl3* on the clean face broke up, so it may split as it lands. Its state is only the lowest that stayed whole.", "In rev-vdW-DF2 1 of 5 starts of Si* didn't stay as they were. The lowest of those moved an atom of the surface by 1.9 Å, 0.33 eV above the given state.", "The top moves an atom of the slab or the layer by 1.15 Å, so it doesn't simply lie on the face as that was cut."]}, "run_times": ["a search for a fragment's layers with the learned potential PET-MAD (89 atoms): 1,412 s on 16 vCPUs (AMD EPYC).", "anneals by molecular dynamics, and relaxations with a learned potential, and not DFT (76 atoms): 113 s on one shared H100.", "relaxations with a learned potential, and not DFT (76 atoms): 1 s on one shared H100.", "rev-vdW-DF2 relaxation of a slab in our DFT code, 5 runs (76 atoms): 47 to 74 s each on 16 vCPUs (AMD EPYC).", "rev-vdW-DF2 single point on a slab in our DFT code, with a search for lower electronic states, 4 runs (76 to 82 atoms): 22 to 327 s each on 16 vCPUs (AMD EPYC).", "a search for a fragment's poses with the learned potential PET-MAD (81 atoms): 1,439 s on 16 vCPUs (Intel Xeon).", "a search for a step's saddles with the learned potential PET-MAD (82 atoms): 1,300 s on 16 vCPUs (Intel Xeon).", "rev-vdW-DF2 search for a saddle and its ends in our DFT code, with the learned potential PET-MAD choosing the steps (82 atoms): 1,791 s on 16 vCPUs (AMD EPYC).", "r²SCAN+rVV10 single point on a slab in our DFT code, with a search for lower electronic states, 2 runs (76 to 82 atoms): 166 to 507 s each on 16 vCPUs (AMD EPYC, Intel Xeon).", "optB88-vdW single point on a slab in our DFT code, with a search for lower electronic states, 2 runs (76 to 82 atoms): 41 to 58 s each on 16 vCPUs (AMD EPYC).", "RPBE single point on a slab in our DFT code, with a search for lower electronic states, 2 runs (76 to 82 atoms): 37 to 73 s each on 16 vCPUs (AMD EPYC, Intel Xeon).", "rev-vdW-DF2 force constants of an adsorbate by finite differences in our DFT code (82 atoms): 1,328 s on 16 vCPUs (Intel Xeon)."]}